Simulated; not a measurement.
{"formula": "Fe6Rh5Ir", "space_group": "Immm", "property": "relaxed structure and formation energy", "method": {"name": "r²SCAN", "program": "dft", "known_error": "On magnetic metals in our tests, it missed measured formation enthalpies by 0.08 eV per atom and volumes by 2% on average. Its competing phases and elements may have used any of our builds. Put on one zero, their energies agreed within 0.13 meV per atom in nine of ten, but about one magnetic run in fifty ended in another state."}, "notes": ["A learned potential took the relaxation's first steps, and DFT finished it. No distortion of lower symmetry was looked for, except any that an order of spins or orbitals brings, so the crystal may be unstable against one.", "The values with spin–orbit coupling rest on a further run, with no atom moved and the spins started along c. All the others leave it out.", "The hull is built from a list of measured and predicted phases of these elements, in the same method. Most of those were relaxed by a learned potential and then loosely by DFT, which in a few left the potential's cell as it was.", "In our tests the cohesive energies of 22 transition metals missed by 0.4 eV per atom on average, and a compound carries its elements' errors in proportion.", "The states at the Fermi level are averaged over about 0.1 eV.", "A label such as Fe1 counts that element's sites, in the structure's order.", "The formation energy is relative to ferromagnetic bcc Fe, fcc Rh and fcc Ir.", "Our list of phases has no other structure of this formula, so none was compared.", "r²SCAN puts the magnetic metals Cr, Fe and Co too low in energy beside many of their compounds, so one that has been made can seem unstable, most of all where that element is among its competing phases. In our tests, the formation energies of CoSb, Co₂P, Zr₂Co, HfCo₂, FeGe, FeSi and Cr₃Si lay about 0.1 to 0.2 eV per atom above measured ones, but those of Pt's alloys with Cr or Fe (CrPt₃, FePt, FePt₃ and Fe₃Pt) lay about as far below.", "The magnetic orders were compared without spin–orbit coupling, which is strong on Rh and Ir, and can change which is lowest.", "r²SCAN can give a metal moments that are too large, or that the real one lacks, and can choose the wrong order."], "caution": "Some of these results are doubtful; see the notes after them.", "values": {"formation_energy_eV_per_atom": -0.222, "energy_above_hull_meV_per_atom": 7, "cohesive_energy_eV_per_atom": 5.42, "band_gap_eV": 0.0, "states_at_fermi_level_per_eV_per_atom": 0.84, "unenhanced_sommerfeld_coefficient_mJ_per_K2_per_mol_of_atoms": 1.99, "density_g_per_cm3": 10.73, "volume_Å3_per_atom": 13.44, "magnetic_order": "ferromagnetic", "kind_of_order_is_decided_in_this_method": true, "net_moment_μB_per_formula_unit": 26.55, "formation_energy_with_spin_orbit_eV_per_atom": -0.219, "band_gap_with_spin_orbit_eV": 0.0, "states_at_fermi_level_with_spin_orbit_per_eV_per_atom": 0.81, "dimensions_of_bonding": 3, "is_polar": false, "nearest_neighbours_Å": {"Fe–Ir": 2.59, "Fe–Rh": 2.59}, "neighbours": {"Fe1": "6 Rh (2 at 2.59 and 4 at 2.60 Å), 2 Ir at 2.59 Å and 6 Fe (5 at 2.99 and 1 at 3.00 Å)", "Fe2": "7 Rh at 2.59 Å, 1 Ir at 2.59 Å and 6 Fe (3 at 2.99 and 3 at 3.00 Å)", "Rh1": "8 Fe at 2.59 Å, 2 Ir at 2.99 Å and 4 Rh at 3.00 Å", "Rh2": "8 Fe (6 at 2.59 and 2 at 2.60 Å) and 6 Rh (4 at 2.99 and 2 at 3.00 Å)", "Rh3": "8 Fe (6 at 2.59 and 2 at 2.60 Å), 4 Rh at 2.99 Å and 2 Ir at 3.00 Å", "Ir": "8 Fe at 2.59 Å and 6 Rh (2 at 2.99 and 4 at 3.00 Å)"}, "lowest_mixture_of_other_formulas": [{"formula": "FeRh", "space_group": "Pm-3m", "share_of_atoms": 0.833, "formation_energy_eV_per_atom": -0.235, "structure_is_from": "the Materials Project"}, {"formula": "FeIr", "space_group": "Pm-3m", "share_of_atoms": 0.167, "formation_energy_eV_per_atom": -0.2, "structure_is_by_analogy": true}], "energy_above_that_mixture_meV_per_atom": 7}, "structure": {"cell": {"a": 4.236, "b": 5.988, "c": 12.712}, "sites": [["Fe", "4g", 0, 0.2498, 0], ["Fe", "8l", 0, 0.2501, 0.3334], ["Rh", "2b", 0, 0.5, 0.5], ["Rh", "4i", 0, 0, 0.1671], ["Rh", "4j", 0.5, 0, 0.3326], ["Ir", "2c", 0.5, 0.5, 0]], "relaxed_in": "r²SCAN", "before_relaxation": {"source": "a calculated one from the Alexandria database", "space_group": "Immm", "cell": {"a": 3.797, "b": 7.245, "c": 11.425}, "sites": [["Fe", "4g", 0, 0.25, 0], ["Fe", "8l", 0, 0.25, 0.3341], ["Rh", "2b", 0, 0.5, 0.5], ["Rh", "4i", 0, 0, 0.1665], ["Rh", "4j", 0.5, 0, 0.3333], ["Ir", "2c", 0.5, 0.5, 0]]}}, "notes_on_the_results": {"notes": ["The crystal's relaxation moved far from the starting structure."]}, "run_times": {"relaxation_and_ground_state": ["The learned potential PET-OMat, first guess at the structure, which DFT may not use (12 atoms): 9 s on 4 vCPUs (AMD EPYC).", "r²SCAN single point, 7 runs (12 atoms): from 24 s (72 k-points, spin-polarised) to 63 s (243 k-points, spin-polarised, light settings) on 4 vCPUs (Intel Xeon), summing to 5.1 min.", "r²SCAN single point, 26 runs (spin-polarised): from 15 s (12 atoms, 480 k-points, light settings) to 2.2 min (48 atoms, 80 k-points, light settings) on 16 vCPUs (Intel Xeon), summing to 20 min.", "r²SCAN relaxation, 4 runs (spin-polarised): from 28 s (12 atoms, 243 k-points, 4 steps) to 66 s (24 atoms, 150 k-points, 5 steps) on 16 vCPUs (Intel Xeon), summing to 2.8 min.", "r²SCAN single point with band energies (12 atoms, 540 k-points, bands at 235 k-points, spin-polarised): 56 s on 16 vCPUs (Intel Xeon).", "r²SCAN single point with density of states (12 atoms, 135 k-points, 1,080-point k-mesh for the density of states, spin-polarised): 34 s on 16 vCPUs (Intel Xeon).", "r²SCAN+SOC single point with density of states (12 atoms, 135 k-points, 1,080-point k-mesh for the density of states): 84 s on 16 vCPUs (Intel Xeon).", "Together these used 7.1 vCPU-hours."]}}